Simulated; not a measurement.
{"formula": "AgPtF4", "space_group": "I4/mcm", "property": "Bader charges", "method": {"name": "r²SCAN, with Bader's analysis of the density", "program": "our DFT code", "known_error": "In our tests on over 100 crystals, our DFT code's and VASP's mean charges of an element differed by 0.01 e in the median, and by about 0.3 e at most, in perchlorates, where our DFT code's match a calculation with all the electrons."}, "notes": ["A Bader charge is not an oxidation state: in a salt it's usually smaller, and in an alloy it also counts how the atoms share the space.", "Our own script averages the atoms' charges, and gives any maximum of the density on a bond between two like atoms of a non-metal or metalloid to those atoms.", "The values leave out spin–orbit coupling.", "The remaining notes are on the crystal's structure and ground state.", "The ground state's two gaps alone don't show whether spin–orbit coupling has inverted the bands.", "The magnetic orders were compared without spin–orbit coupling, which is strong on Pt, and can change which is lowest.", "r²SCAN can choose the wrong magnetic order, or give one to a crystal that really has none."], "caution": "The crystal's structure or ground state is in some doubt; see the notes after the results.", "values": {"mean_charges_e": {"Ag": 0.89, "Pt": 1.61, "F": -0.62}, "mean_basin_volumes_Å3": {"Ag": 17.8, "Pt": 16.1, "F": 12.6}}, "structure": {"cell": {"a": 5.513, "c": 11.116}, "sites": [["Ag", "4a", 0, 0, 0.25], ["Pt", "4d", 0, 0.5, 0], ["F", "16l", 0.1873, 0.6873, 0.1174]], "relaxed_in": "r²SCAN", "starting_structure": "a calculated one from the Open Quantum Materials Database"}, "ground_state": {"method": "r²SCAN", "program": "our DFT code", "energy_above_hull_meV_per_atom": 89, "magnetic_order": "antiferromagnetic"}, "notes_on_the_results": {"notes": ["The remaining notes are on the crystal's structure and ground state.", "Without a U, the gap in r²SCAN of a compound with moments on an open d shell can be several times too narrow."]}, "run_times": {"this_property": ["Our DFT code, r²SCAN single point with Bader charges (24 atoms, 300 k-points, spin-polarised): 46 s on 16 vCPUs (AMD EPYC)."]}}